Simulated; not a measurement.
{"formula": "Sr6ZnIn", "space_group": "I4/mmm", "property": "relaxed structure and formation energy", "method": {"name": "r²SCAN", "program": "dft", "known_error": "On alloys and other crystals with few anions or none in our tests, it missed measured formation enthalpies by 0.05 eV per atom and volumes by 1.5% on average. Its competing phases and elements may have used any of our builds. Put on one zero, their energies agreed within 0.13 meV per atom in nine of ten, but about one magnetic run in fifty ended in another state."}, "notes": ["A learned potential took the relaxation's first steps, and DFT finished it. No distortion of lower symmetry was looked for, except any that an order of spins or orbitals brings, so the crystal may be unstable against one.", "The states at the Fermi level are averaged over about 0.1 eV.", "A label such as Sr1 counts that element's sites, in the structure's order."], "values": {"formation_energy_eV_per_atom": null, "cohesive_energy_eV_per_atom": 2.02, "band_gap_eV": 0.0, "states_at_fermi_level_per_eV_per_atom": 0.52, "unenhanced_sommerfeld_coefficient_mJ_per_K2_per_mol_of_atoms": 1.22, "density_g_per_cm3": 3.36, "volume_Å3_per_atom": 43.64, "magnetic_order": "antiferromagnetic", "kind_of_order_is_decided_in_this_method": false, "net_moment_μB_per_formula_unit": 0.0, "dimensions_of_bonding": 3, "is_polar": false, "nearest_neighbours_Å": {"Sr–In": 3.45, "Sr–Zn": 3.45, "Sr–Sr": 3.78}, "neighbours": {"Sr1": "12 Sr (4 at 4.09, 4 at 4.39 and 4 at 4.43 Å) [cuboctahedron]", "Sr2": "2 Zn at 3.45 Å, 2 In at 3.45 Å and 9 Sr at 3.78 to 4.43 Å", "Zn": "8 Sr at 3.45 Å [cube]", "In": "8 Sr at 3.45 Å [cube]"}, "energy_above_hull_meV_per_atom": null}, "structure": {"cell": {"a": 5.783, "c": 20.877}, "sites": [["Sr", "4e", 0, 0, 0.2514], ["Sr", "8g", 0, 0.5, 0.0905], ["Zn", "2a", 0, 0, 0], ["In", "2b", 0, 0, 0.5]], "relaxed_in": "r²SCAN", "before_relaxation": {"source": "a calculated one from the Alexandria database", "space_group": "I4/mmm", "cell": {"a": 5.801, "c": 20.561}, "sites": [["Sr", "4e", 0, 0, 0.2517], ["Sr", "8g", 0, 0.5, 0.0932], ["Zn", "2a", 0, 0, 0], ["In", "2b", 0, 0, 0.5]]}}, "notes_on_the_results": {"notes": ["The energy above the hull has no value, since the competing phases weren't searched for spins that no one atom holds, which could lower them too. Nor were the elements, so the formation energy, which such spins could change by much of its size, has no value either.", "The magnetic order is undecided, since the lowest states are too close to rank with confidence. The spin density's absolute value adds up to 2.08 μB per formula unit, and the moments within atomic spheres, without their signs, to 0.09. Before it's relaxed, this state lies 6.1 meV per atom below the one without spin. Another pattern of the spins is too close in energy to rank, so the pattern is in doubt, and with it the bands near the Fermi level. DFT often gives a metal weak moments that the real one lacks, so this one's may not be real."]}, "run_times": {"relaxation_and_ground_state": ["The learned potential PET-MAD, first guess at the structure, which DFT may not use (8 atoms): 17 s on 4 vCPUs (AMD EPYC).", "r²SCAN single point, 7 runs: from 8 s (8 atoms, 100 k-points, light settings) to 47 s (16 atoms, 50 k-points, spin-polarised, light settings) on 4 vCPUs (AMD EPYC), summing to 2.9 min.", "r²SCAN single point (16 atoms, 64 k-points, spin-polarised, light settings): 19 s on 16 vCPUs (AMD EPYC).", "r²SCAN relaxation, 2 runs (8 atoms): 5 s (147 k-points, 5 steps) and 11 s (243 k-points, 4 steps) on 16 vCPUs (AMD EPYC).", "r²SCAN single point, 14 runs: from 13 s (8 atoms, 72 k-points, light settings) to 4.2 min (8 atoms, 243 k-points, spin-polarised) on 4 vCPUs (Intel Xeon), summing to 17 min.", "r²SCAN relaxation (8 atoms, 243 k-points, spin-polarised, 5 steps): 5.2 min on 4 vCPUs (Intel Xeon).", "r²SCAN single point with band energies (8 atoms, 243 k-points, bands at 65 k-points, spin-polarised): 3.8 min on 4 vCPUs (Intel Xeon).", "Together these used 2.1 vCPU-hours."]}}